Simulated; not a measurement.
{"formula": "C14H18CuN4O14", "space_group": "P-1", "property": "band gap", "method": {"name": "HSE06, without phonons or spin–orbit coupling", "program": "dft", "known_error": "In our tests on nine magnetic oxides of copper, HSE06's gap was always wider than the measured one, by 1.4 eV on average."}, "notes": ["Excitations within a partly filled d shell can absorb light far below this gap.", "Coordinates of k are in the reciprocal axes of the conventional cell.", "The remaining notes are on the crystal's structure and ground state.", "r²SCAN+rVV10 can choose the wrong magnetic order, or give one to a crystal that really has none."], "caution": "The crystal's structure or ground state is in some doubt; see the notes after the results.", "values": {"band_gap_eV": 4.38, "gap_type": "direct", "valence_top_at": "zone-boundary point k = (0.5, 0, 0.5)", "conduction_bottom_at": "zone-boundary point k = (0.5, 0, 0.5)", "least_direct_gap_eV": 4.38, "sizes_of_the_largest_moments_within_atomic_spheres_μB": {"Cu": 0.77}}, "structure": {"cell": {"a": 7.394, "b": 6.662, "c": 9.963, "alpha": 87.7, "beta": 76.82, "gamma": 78.16}, "sites": [["N", "2i", 0.1274, 0.0202, 0.804], ["N", "2i", 0.3713, 0.3341, 0.2216], ["H", "2i", 0.0752, 0.4662, 0.8854], ["H", "2i", 0.0675, 0.7624, 0.7286], ["H", "2i", 0.2302, 0.2073, 0.0696], ["H", "2i", 0.1661, 0.5454, 0.4032], ["H", "2i", 0.315, 0.3779, 0.8916], ["H", "2i", 0.262, 0.7708, 0.1524], ["H", "2i", 0.3498, 0.3718, 0.6254], ["H", "2i", 0.3545, 0.1402, 0.4313], ["H", "2i", 0.3623, 0.7584, -0.0034], ["Cu", "1a", 0, 0, 0], ["C", "2i", 0.1821, 0.3287, 0.8941], ["C", "2i", 0.1321, 0.8946, 0.7012], ["C", "2i", 0.2026, 0.1888, 0.7761], ["C", "2i", 0.211, 0.9356, 0.565], ["C", "2i", 0.2137, 0.8027, 0.4482], ["C", "2i", 0.2881, 0.2365, 0.643], ["C", "2i", 0.2904, 0.1095, 0.5366], ["O", "2i", 0.1212, 0.2325, 0.0223], ["O", "2i", 0.1494, 0.6342, 0.4865], ["O", "2i", 0.1981, 0.3906, 0.2762], ["O", "2i", 0.245, 0.7437, 0.0611], ["O", "2i", 0.2708, 0.8501, 0.3284], ["O", "2i", 0.4172, 0.2131, 0.1183], ["O", "2i", 0.5049, 0.6105, 0.7332]], "relaxed_in": "r²SCAN+rVV10", "starting_structure": "a measured one from the Crystallography Open Database"}, "ground_state": {"method": "r²SCAN+rVV10", "program": "dft", "energy_above_hull_meV_per_atom": 332, "band_gap_eV": 1.56, "magnetic_order": "ferromagnetic", "kind_of_order_is_decided_in_this_method": false}, "notes_on_the_results": {"notes": ["Both edges belong to the minority spin.", "The valence bands are as high at the zone-boundary point k = (0.5, 0, 0), to within 0.01 eV.", "The remaining notes are on the crystal's structure and ground state.", "The crystal's relaxation moved far from the starting structure.", "Its volume ends 10% smaller and its cell's b ends 10% shorter than in the measured structure from which it began. The calculation leaves out thermal and zero-point expansion.", "The magnetic order is undecided, since the lowest states are too close to rank with confidence."]}, "run_times": {"this_property": ["HSE06 single point with band energies (51 atoms, 18 k-points, bands at 6 k-points, spin-polarised): 84 s on 16 vCPUs (Intel Xeon)."]}}